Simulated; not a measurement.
{"property": "energy of a planar fault", "host": "GaN", "host_structure": "wurtzite", "fault": "inversion domain boundary of the type IDB* on (1 1 -2 0)", "series": ["The inversion domain boundary of the type IDB* on (1 1 -2 0) in wurtzite crystals", "Planar faults in wurtzite GaN"], "definition": "The energy is the excess over the perfect crystal, for each unit of the fault's area. The two elements change places across the boundary, and one side is shifted by c/2, so that as built no like atoms bond.", "method": "r²SCAN, with plane waves and PAW, in a periodic cell of 152 atoms with no vacuum, and two boundaries in its 61 Å. The learned potential PET-MAD relaxed 4 shaken starts, and 4 in cells doubled in the plane. r²SCAN relaxed the ideal structure, the potential's lowest and a shake of the best, with the atoms and the cell's third vector free. No atom was added or removed. The plane waves faded out smoothly about a cutoff of 510 eV, with Gaussian smearing of 0.01 eV, and energies are taken to zero width. It was relaxed on 5×5×1 k-points, and its energy is on 9×9×1. The DFT code's search for lower electronic states ran on each final structure, and included magnetic ones. HSE06, PBEsol and LDA repeated it as single points on r²SCAN's structures, at 480, 480 and 480 eV. The structures were scaled by 1.000 for PBEsol and 0.991 for LDA, which brings the pure host to that functional's own volume. HSE06 took the coarser mesh, and its energies add r²SCAN's change from that to the finer one. TASK gave band edges alone. There is no spin–orbit coupling, and no vibration or temperature. Neighbours are listed out to 2.37 Å, or to 1.22 times the nearest one's distance if that is more.", "known_errors": "Boundaries of this sort haven't been checked against measurements. Cells half as long again moved 14 faults' energies by 1.2 mJ/m² (0.5%) on average, and at most by 9 (2.5%). A search with about three times the starts changed none of 19 boundaries drawn at random.", "fault_energy_mJ_per_m2": {"r2SCAN": 375, "HSE06": 359, "PBEsol": 373, "LDA": 408}, "agreement": "The methods agree on the sign. They span 49, or 13% of their mean size.", "band_edges": {"about": "These are one-electron levels of the repeated cell, with no exciton. Each shift is from the perfect crystal's edge, aligned by the atoms' potentials midway between faults, and a narrowing over the gap means that the bands overlap. r²SCAN looked for the edges at the crystal's valleys and along lines of the plane's zone, and the other functionals took its best k-points, which are in the cell's first two reciprocal vectors. A share is a level's within 4 Å of a fault's middle, where 21% of the atoms lie. A level that the fault binds weakly or repels depends on the faults' spacing. A shift away from the gap comes from the repetition, and a lone fault has none. Against 12 measured falls of an exciton's energy at stacking faults, HSE06's narrowing had a median error of 23% (0.03 eV). It was within 15% for six of seven faults in 4H-SiC and 78% too large for the (4,1) fault, and 31 to 52% too small in GaN, ZnO and GaAs. Other boundaries' levels weren't checked. Cells half as long again moved five narrowings by 0.02 eV (14%) on average, and more than doubled 3C-SiC's, which is polar.", "HSE06": {"perfect_gap_eV": 3.214, "narrowing_eV": -0.01, "last_filled_level": {"shift_eV": 0.006, "share_near_a_fault": 0.51, "k_in_the_plane": [0.0, 0.0]}, "first_empty_level": {"shift_eV": 0.016, "share_near_a_fault": 0.19, "k_in_the_plane": [0.0, 0.0]}}, "r2SCAN": {"perfect_gap_eV": 2.367, "narrowing_eV": -0.007, "last_filled_level": {"shift_eV": 0.009, "share_near_a_fault": 0.53, "k_in_the_plane": [0.0, 0.0]}, "first_empty_level": {"shift_eV": 0.016, "share_near_a_fault": 0.19, "k_in_the_plane": [0.0, 0.0]}}, "TASK": {"perfect_gap_eV": 3.11, "narrowing_eV": -0.003, "last_filled_level": {"shift_eV": 0.017, "share_near_a_fault": 0.54, "k_in_the_plane": [0.0, 0.0]}, "first_empty_level": {"shift_eV": 0.02, "share_near_a_fault": 0.19, "k_in_the_plane": [0.0, 0.0]}}, "agreement_on_the_narrowing": "Every method is within 0.01 of zero."}, "at_the_fault_r2SCAN": {"energy_for_each_cell_of_the_plane_meV": 669.6, "area_of_that_cell_ang2": 28.59, "on_the_coarser_mesh_mJ_per_m2": 375, "expansion_along_the_normal_ang": 0.053, "nearest_inequivalent_atoms": [{"element": "Ga", "height_ang": -4.01, "neighbours_ang": "2 N at 1.946, 2 N at 1.952", "bader_charge_e": 1.67}, {"element": "N", "height_ang": -4.01, "neighbours_ang": "2 Ga at 1.946, 2 Ga at 1.952", "bader_charge_e": -1.67}, {"element": "N", "height_ang": -2.42, "neighbours_ang": "1 Ga at 1.933, 1 Ga at 1.941, 2 Ga at 1.948", "bader_charge_e": -1.67}, {"element": "Ga", "height_ang": -2.41, "neighbours_ang": "1 N at 1.927, 1 N at 1.941, 2 N at 1.948", "bader_charge_e": 1.68}, {"element": "Ga", "height_ang": -0.85, "neighbours_ang": "1 N at 1.909, 1 N at 1.933, 1 N at 1.948, 1 N at 1.978", "bader_charge_e": 1.67}, {"element": "N", "height_ang": -0.85, "neighbours_ang": "1 Ga at 1.909, 1 Ga at 1.927, 1 Ga at 1.948, 1 Ga at 1.978", "bader_charge_e": -1.68}]}, "starts_on_the_coarser_mesh_r2SCAN": [{"start": "the ideal structure", "atoms": 152, "energy_mJ_per_m2": 375, "sideways_move_from_the_ideal_ang": 0.08, "ended": "as the one given"}, {"start": "the potential's lowest", "atoms": 152, "energy_mJ_per_m2": 375, "sideways_move_from_the_ideal_ang": 0.08}, {"start": "the potential's lowest", "atoms": 152, "energy_mJ_per_m2": 507, "sideways_move_from_the_ideal_ang": 0.11}, {"start": "a shake of the best", "atoms": 152, "energy_mJ_per_m2": 375, "sideways_move_from_the_ideal_ang": 0.08}], "perfect_crystal_r2SCAN": {"space_group": "P6_3mc (186)", "unstrained_cell_to_which_the_indices_refer": {"a_ang": 3.184, "b_ang": 3.184, "c_ang": 5.184, "alpha": 90.0, "beta": 90.0, "gamma": 120.0}, "bulk_modulus_at_fixed_shape_and_sites_GPa": 197, "unstrained_gap_eV": 2.37, "atoms": [{"element": "Ga", "neighbours_ang": "3 N at 1.946, 1 N at 1.953", "bader_charge_e": 1.67}, {"element": "N", "neighbours_ang": "3 Ga at 1.946, 1 Ga at 1.953", "bader_charge_e": -1.67}]}, "structure_r2SCAN": {"space_group": "Pnma (62)", "cell_ang": [[5.184, 0.0, 0.0], [0.0, 5.514, 0.0], [0.0, 0.0, 60.597]], "atoms_ang": ["Ga -0.041 0.919 0.741", "Ga 2.551 4.595 0.741", "N 3.190 0.919 0.741", "N 0.598 4.595 0.741", "Ga -0.041 3.676 2.333", "Ga 2.551 1.838 2.333", "N 3.190 3.676 2.333", "N 0.598 1.838 2.333", "Ga -0.041 0.919 3.925", "Ga 2.551 4.595 3.925", "N 3.190 0.919 3.925", "N 0.598 4.595 3.925", "Ga -0.041 3.676 5.517", "Ga 2.551 1.838 5.517", "N 3.190 3.676 5.517", "N 0.598 1.838 5.517", "Ga -0.041 0.919 7.108", "Ga 2.551 4.595 7.108", "N 3.190 0.919 7.108", "N 0.597 4.595 7.108", "Ga -0.041 3.677 8.701", "Ga 2.551 1.838 8.701", "N 3.190 3.676 8.700", "N 0.598 1.838 8.700", "Ga -0.042 0.918 10.290", "Ga 2.550 4.597 10.290", "N 3.189 0.920 10.293", "N 0.597 4.594 10.293", "Ga -0.043 3.673 11.887", "Ga 2.549 1.842 11.887", "N 3.194 3.672 11.881", "N 0.602 1.843 11.881", "Ga -0.022 0.895 13.445", "Ga 2.570 4.619 13.445", "N 3.184 0.913 13.452", "N 0.592 4.602 13.452", "N 2.638 3.670 15.145", "N 0.046 1.845 15.145", "Ga 0.660 3.652 15.151", "Ga 3.252 1.862 15.151", "N 2.627 0.915 16.716", "N 0.035 4.600 16.716", "Ga 0.681 0.916 16.709", "Ga 3.273 4.599 16.709", "N 2.632 3.677 18.304", "N 0.040 1.837 18.304", "Ga 0.680 3.675 18.307", "Ga 3.272 1.840 18.307", "N 2.632 0.919 19.897", "N 0.040 4.596 19.897", "Ga 0.679 0.919 19.896", "Ga 3.271 4.595 19.896", "N 2.632 3.676 21.489", "N 0.040 1.838 21.489", "Ga 0.679 3.676 21.489", "Ga 3.271 1.838 21.489", "N 2.632 0.919 23.080", "N 0.040 4.595 23.080", "Ga 0.679 0.919 23.080", "Ga 3.271 4.595 23.080", "N 2.632 3.676 24.672", "N 0.040 1.838 24.672", "Ga 0.679 3.676 24.672", "Ga 3.271 1.838 24.672", "N 2.632 0.919 26.264", "N 0.040 4.595 26.264", "Ga 0.679 0.919 26.264", "Ga 3.271 4.595 26.264", "N 2.632 3.676 27.856", "N 0.040 1.838 27.856", "Ga 0.679 3.676 27.856", "Ga 3.271 1.838 27.856", "N 2.632 0.919 29.448", "N 0.040 4.595 29.448", "Ga 0.679 0.919 29.448", "Ga 3.271 4.595 29.448", "N 2.632 3.676 31.039", "N 0.040 1.838 31.039", "Ga 0.679 3.676 31.040", "Ga 3.271 1.838 31.040", "N 2.632 0.919 32.631", "N 0.040 4.595 32.631", "Ga 0.679 0.919 32.631", "Ga 3.271 4.595 32.631", "N 2.632 3.676 34.223", "N 0.040 1.838 34.223", "Ga 0.679 3.676 34.223", "Ga 3.271 1.838 34.223", "N 2.632 0.919 35.815", "N 0.040 4.595 35.815", "Ga 0.679 0.919 35.815", "Ga 3.271 4.595 35.815", "N 2.632 3.676 37.407", "N 0.040 1.838 37.407", "Ga 0.679 3.676 37.407", "Ga 3.271 1.838 37.407", "N 2.632 0.919 38.999", "N 0.040 4.596 38.999", "Ga 0.679 0.919 38.999", "Ga 3.271 4.595 38.999", "N 2.632 3.677 40.591", "N 0.040 1.837 40.591", "Ga 0.680 3.675 40.588", "Ga 3.272 1.840 40.588", "N 2.627 0.915 42.179", "N 0.035 4.600 42.179", "Ga 0.681 0.916 42.186", "Ga 3.273 4.599 42.186", "N 2.638 3.670 43.750", "N 0.046 1.845 43.750", "Ga 0.660 3.652 43.744", "Ga 3.252 1.862 43.744", "Ga -0.022 0.895 45.450", "Ga 2.570 4.619 45.450", "N 3.184 0.913 45.444", "N 0.592 4.602 45.444", "Ga -0.043 3.673 47.008", "Ga 2.549 1.842 47.008", "N 3.194 3.672 47.015", "N 0.602 1.843 47.015", "Ga -0.042 0.918 48.606", "Ga 2.550 4.597 48.606", "N 3.189 0.920 48.603", "N 0.597 4.594 48.603", "Ga -0.041 3.677 50.195", "Ga 2.551 1.838 50.195", "N 3.190 3.676 50.195", "N 0.598 1.838 50.195", "Ga -0.041 0.919 51.787", "Ga 2.551 4.595 51.787", "N 3.190 0.919 51.787", "N 0.597 4.595 51.787", "Ga -0.041 3.676 53.379", "Ga 2.551 1.838 53.379", "N 3.190 3.676 53.379", "N 0.598 1.838 53.379", "Ga -0.041 0.919 54.971", "Ga 2.551 4.595 54.971", "N 3.190 0.919 54.971", "N 0.598 4.595 54.971", "Ga -0.041 3.676 56.562", "Ga 2.551 1.838 56.562", "N 3.190 3.676 56.562", "N 0.598 1.838 56.562", "Ga -0.041 0.919 58.154", "Ga 2.551 4.595 58.154", "N 3.190 0.919 58.154", "N 0.598 4.595 58.154", "Ga -0.041 3.676 59.746", "Ga 2.551 1.838 59.746", "N 3.190 3.676 59.746", "N 0.598 1.838 59.746"]}, "run_times": ["r²SCAN relaxation of the perfect crystal, in the DFT code (4 atoms): 12 s on 8 vCPUs (AMD EPYC).", "a search of a boundary's structures on the learned potential PET-MAD (152 atoms): 124 s on 16 vCPUs (Intel Xeon).", "r²SCAN relaxation of a fault, with single points of it and of the perfect crystal, in the DFT code, in which at least one calculation stopped for want of memory (152 atoms): 2,418 s on 16 vCPUs (AMD EPYC).", "HSE06 single points on r²SCAN's structures, in the DFT code (152 atoms): 81 s on one H100.", "PBEsol search for the perfect crystal's volume, in the DFT code (4 atoms): 4 s on 8 vCPUs (AMD EPYC).", "PBEsol single points on r²SCAN's structures, in the DFT code, 2 runs (152 atoms): 85 to 136 s each on 32 vCPUs (AMD EPYC).", "LDA search for the perfect crystal's volume, in the DFT code (4 atoms): 4 s on 8 vCPUs (AMD EPYC).", "LDA single points on r²SCAN's structures, in the DFT code, 2 runs (152 atoms): 92 to 129 s each on 32 vCPUs (AMD EPYC).", "TASK single points on r²SCAN's structures, in the DFT code, 2 runs (152 atoms): 124 to 218 s each on 32 vCPUs (AMD EPYC)."]}